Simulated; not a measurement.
{"formula": "PrCo2B2C", "space_group": "I4/mmm", "property": "altermagnetism and spin splitting", "method": {"name": "r²SCAN", "program": "our DFT code", "known_error": "Its classing of a given order agreed with a second analysis for all 137 antiferromagnets in our tests, so it is as sure as the calculated order and structure."}, "notes": ["In the calculated order, spins are parallel out to 3.66 Å, and opposed in 1/3 of the Co–Co pairs at 5.17 Å and in half at 5.78 Å. The real crystal's pattern can be another.", "The class leaves out the moments of the 4f electrons that are held in the core, and so holds only while those have no order of their own.", "The remaining notes are on the crystal's structure and ground state.", "Pr is calculated as trivalent, with its 4f electrons held in the core, so their moment and levels are left out. Its PAW file is pslibrary's, regenerated with an added f projector that was set by agreement with VASP.", "r²SCAN puts the magnetic metals Cr, Fe and Co too low in energy beside many of their compounds, so one that has been made can seem unstable, most of all where that element is among its competing phases.", "r²SCAN can give a metal moments that are too large, or that the real one lacks, and can choose the wrong order."], "structure": {"cell": {"a": 3.657, "c": 10.328}, "sites": [["Pr", "2a", 0, 0, 0], ["Co", "4d", 0, 0.5, 0.25], ["B", "4e", 0, 0, 0.3542], ["C", "2b", 0, 0, 0.5]], "relaxed_in": "r²SCAN", "starting_structure": "a calculated one from the Materials Project"}, "values": {"is_altermagnet_without_4f_moments": false, "largest_spin_moment_within_a_sphere_without_4f_moments_μB": 1.2}, "ground_state": {"method": "r²SCAN", "program": "our DFT code", "energy_above_hull_meV_per_atom": 86, "magnetic_order_without_4f_moments": "antiferromagnetic"}, "notes_on_the_results": {"notes": ["It isn't an altermagnet, since a translation takes one spin's atoms to the other's, which makes the two spins' bands the same at every k-point. None of the orders that were searched is one."]}}